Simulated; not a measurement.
{"defect": "a vacancy of Si", "passivant": "H", "place": "1.0 Å into the Si from interface 1, Si(001) under Si₄O₅N₂", "stack": "Si₄O₅N₂ on Si(001)", "series": ["H at one Si vacancy (at Si110, a vacancy of Si) in a stack of Si₄O₅N₂ on Si(001), by the number of passivating atoms"], "model": "The clean cell has 236 atoms and is 11.5 × 11.5 Å in the plane. It repeats 18 Å of Si and 11 Å of amorphous Si₄O₅N₂, with no vacuum. In the plane the Si has r²SCAN's lattice constant (a = 5.444 Å). The film is one small, fully bonded network of about 2.4 g/cm³, which stands in for the glass. The channel's atoms with one, two and three bonds to O or N number 4, 4 and 1 at interface 1, and 4, 5 and 3 at interface 2. The cell is one of 48 networks that were annealed by switching bonds under a model of springs, with six H atoms on chosen sorts of site. The learned potential PET-MAD relaxed the lowest, and r²SCAN chose among eight for a low energy, a clean gap, a small field in the channel and a usual density. The cell was aged until 47 anneals and pushes with PET-MAD proposed nothing that r²SCAN put 0.01 eV lower. r²SCAN then relaxed its atoms and its period. A real interface has many local structures, and this is only one.", "method": "Plane-wave PAW DFT in our DFT code, with waves that fade out about a cutoff of 510 eV and end at 561, the one k-point (¼, ¼, ¼) and 0.01 eV of Gaussian smearing. The meta-GGA r²SCAN and the screened hybrid HSE06 each relaxed all the atoms, at a fixed lattice. The learned potential PET-MAD, which knows no charge, relaxed 70 starts of the bare defect and 46 with the passivant, and proposed their forms. Rough neutral single points, and then the relaxed states' orbitals, suggested which charges could be stable with the Fermi level between about -1.6 and 2.7 eV on HSE06's scale below. No charge past ±4 was tried, nor past ±2 in a cell that differs from the clean one only by an O atom or an added H. r²SCAN relaxed the likeliest forms, and any that were built by rule, with the charge +2, +1, 0, −1, −2, −3 or −4 when bare and +3, +2, +1, 0, −1, −2 or −3 with the passivant. In each charge that the bare defect or the passivated one held, it also relaxed any new form among the lowest two that another learned potential found from those forms and 32 or more distortions. For the bare and the passivated defect that search had two rounds, whose starts and forms are counted together, repeats included. The second had more and other distortions, and handed up to twice as many forms to r²SCAN. HSE06 relaxed the lowest of them, and further starts. Each charge's lowest state was then solved again with a free spin and a search for lower electronic states. A charge counts only if it stays at the defect, and its periodic images are removed by this study's own solution of Komsa and Pasquarello's model for layered dielectrics. The single points are only of the charges that HSE06 holds. So small a cell can't show a shallow level. A layer's band edges are calculated apart, in the same functional on a k-mesh, and lined up by the potential at its inner atoms. They are the bulk material's, and lack a thin layer's confinement, though a monolayer's are those of the lone sheet. A crystal's have r²SCAN's shift from spin–orbit coupling, which nothing else has, and a glass's lie in the tails of its bands. No energy has vibrations or temperature.", "known_errors": "Against 10 measured activation energies of H₂'s reaction with dangling bonds and of the H's loss, with zero-point terms, HSE06 was 0.35 eV off on average (16% of their size). That missed our marks, but beat predicting no change between like cases. The others' mean misses were: HISS 0.36 eV (17%), r²SCAN 0.39 eV (18%). At the Si and Ge of a channel, its barriers counted from H₂ in the gas were on average 0.33 eV too low (21%), and its energies to free an H atom 0.48 eV too high (18%). Some of the measured barriers count from H₂ dissolved in the oxide, which could move that first error by 0.1 eV (6%) either way. Those are all in Si, SiGe, SiC or SiO₂, and no other material's, passivant's or step's energy was checked. r²SCAN's anharmonic X–H stretches were on average 2.6% from 12 measured ones, some of them on free surfaces. That failed our check, as it did no better between like cases than predicting no change. Against 10 measured levels of dangling bonds at Si and SiC under SiO₂, HSE06 was 0.58 eV off on average (28% of the gap). That failed our check, as it did no better between like cases than predicting no change. On Si its +1/0 levels were on average 0.31 eV too low (28%), and its 0/−1 levels 0.13 eV too high (12%). On SiC those of a C adatom over a second-layer C, which may not be the measured centre, were 2.01 eV too high (62%). Against 46 measured levels of main-group defects in bulk crystals, placed in the middle of such stacks' channels, HSE06 gave a value for 43, and was 0.13 eV off on average (7% of the gap). That missed our marks, but beat predicting no change between like cases. Against 24 measured levels of transition metals placed likewise, HSE06 was 0.18 eV off on average (13% of the gap). That passed our check. Against 9 measured levels in insulators, which are less surely assigned, HSE06 gave a value for 7, and was 0.54 eV off on average (8% of the insulator's calculated gap), mostly too low. That missed our marks, but beat predicting no change between like cases. Against 36 measured valence offsets at insulators, HSE06 was 0.73 eV off on average (36% of their size), mostly too low. That missed our marks, but beat predicting no change between like cases. HSE06's isotropic hyperfine couplings were a median of 22% from 9 measured ones. That missed our marks, but beat predicting no change between like cases. A 4×4 k-mesh moved r²SCAN's formation energies of seven defects by up to 0.03 eV (about 1%) in a stack on Si that is 12 Å wide, and a Si vacancy's by 0.18 eV (about 5%) in one of 11 Å. The search for forms had one round unless the method says two, and it can miss a lower one, above all in a glass. After one round, a harder search put some charge over 0.1 eV lower in r²SCAN in 18 of 70 random defects, by 0.55 eV on average (19% of those formation energies) and up to 1.3. After two, a third round did so in 8 of 50 others, by 0.47 eV on average (23% of those formation energies) and up to 1.0. A state with fewer than two unpaired electrons had our DFT code's light search for lower electronic states, and its standard one lowered none of 180 such states. In 139 defects, VASP's r²SCAN levels on the same structures differed by 0.02 eV on average (0.8% of the first layer's HSE06 gap). In 73 cases drawn at random, a wider search from another seed found a passivated form over 0.1 eV lower in r²SCAN for 21, by up to 3.44 eV (74% of its binding energy). In 69 cases, VASP's r²SCAN binding energy on the same structures differed by 0.03 eV on average (0.5%).", "notes": ["In HSE06's charge +2 the passivant has left the vacancy's neighbours, and bonds only to N131. That charge's energies and levels are those of the open vacancy with the passivant beside it.", "In HSE06's charge +1 the passivant has left the defect's own atoms, and bonds to Si169.", "The lone interstitial: In HSE06's charge +1 it brings the new bonds Si75–H237 and Si84–H237. In HSE06's charge −1 it brings the new bond Si75–H237.", "At a level outside the gap of Si, one of the two charges would in time give its carrier to those bands. It stays at the defect here, since this thin cell's gap is wider or its own atoms hold it.", "Bare: In r²SCAN charge −1 lies 0.47 eV lower, by its relaxation alone, once the defect has moved to a site nearby, which isn't counted here.", "Bare: In r²SCAN charge −2 lies 0.80 eV lower, by its relaxation alone, once the defect has moved to a site nearby, which isn't counted here.", "Bare: In HSE06's charge +2 the defect's rebonding has left Si116 short of a bond, about 4 Å away and 1.1 Å into the Si from interface 1, Si(001) under Si₄O₅N₂. A carrier on such an atom counts as staying at the defect, but the place given and the model of the images don't follow it there. ", "With the passivant: In HSE06's charge +1 a neighbouring O has moved into the vacant site and left its own, which makes another defect. So a level between such a charge and another joins two different defects.", "With the passivant: In charge −1 the atoms ended in different forms in HSE06 and r²SCAN, so part of their difference is one of structure.", "With the passivant: In HSE06's charge 0 and −1 one of the stack's own H atoms has left its bond (Si112–H119), which makes another defect. Its energy and levels include that reaction.", "The interstitial H that some binding energies count from isn't at the named place in every charge. In HSE06 its charge −1 lies 7.4 Å into the Si.", "Bare: In a separate study of the same states, a cell of twice the area moved HSE06's level −1/−2 by -0.14 eV (12% of the gap). So the levels aren't converged to better than that."], "conventions": "Edges, levels and orbitals count from each functional's own valence edge of Si, where that layer comes nearest to the bare defect, though a lone interstitial inside that layer counts from the edge at its own place. A built-in field makes that edge vary with depth, which moves any energy that changes the charge. A binding energy is what it takes to remove the passivant, and a reaction energy is negative where passivation gives energy off. An energy at an edge or at mid-gap has the Fermi level there in Si, and each defect in its lowest held charge. Atoms keep their numbers in the clean stack, added ones follow those, and z runs across the layers. Each near atom is at its periodic image nearest the defect, so a bond may cross the cell's edge. An IAO charge is an atom's charge in our DFT code's intrinsic atomic orbitals.", "band_edges_eV": {"HSE06": {"Si": {"valence": 0.0, "conduction": 1.13}, "amorphous Si₄O₅N₂": {"valence": -2.5, "conduction": 3.51}}, "HISS": {"Si": {"valence": 0.0, "conduction": 1.41}, "amorphous Si₄O₅N₂": {"valence": -2.82, "conduction": 4.04}}, "TASK": {"Si": {"valence": 0.0, "conduction": 1.0}, "amorphous Si₄O₅N₂": {"valence": -2.38, "conduction": 4.25}}, "r²SCAN": {"Si": {"valence": 0.0, "conduction": 0.76}, "amorphous Si₄O₅N₂": {"valence": -2.1, "conduction": 2.94}}, "G₀W₀ from HSE06, in the bulk crystal, on HSE06's scale, with no like correction to the defect's levels": {"known_error": "G₀W₀'s edges aren't shown to be better than the hybrids'. It has no vertex terms or vibrations, its gap of Si is 1.41 eV, or 26% over the 1.12 measured at room temperature, and a start from r²SCAN made seven crystals' gaps 6 to 15% narrower.", "Si": {"valence": -0.55, "conduction": 0.86}}}, "binding_energy_eV": {"against a free H atom": {"with both in charge +2": {"HSE06": 2.22, "HISS": 2.38, "r²SCAN": 2.1}, "with both in charge +1": {"HSE06": 3.54, "HISS": 3.67, "r²SCAN": 3.51}, "with both in charge 0": {"HSE06": 3.19, "HISS": 3.49, "r²SCAN": 3.17}, "with both in charge −1": {"HSE06": 3.55, "HISS": 3.73, "r²SCAN": 3.47}, "at the valence edge": {"HSE06": 3.54, "HISS": 3.67, "r²SCAN": 3.51}, "at mid-gap": {"HSE06": 3.38, "HISS": 3.66, "r²SCAN": 3.3}, "at the conduction edge": {"HSE06": 3.32, "HISS": 3.57, "r²SCAN": 3.17}}, "against interstitial H, as found at one place 5.5 Å into the Si": {"at the valence edge, where HSE06 gives that the charge +1": {"HSE06": 1.99, "r²SCAN": 2.08}, "at mid-gap, where HSE06 gives that the charge +1": {"HSE06": 2.39, "r²SCAN": 2.26}, "at the conduction edge, where HSE06 gives that the charge −1": {"HSE06": 2.3, "r²SCAN": 2.2}}}, "reaction_energy_at_mid-gap_eV": {"exchanging atoms with H₂ molecules": {"HSE06": -1.12, "HISS": -1.4, "r²SCAN": -0.97}}, "effect on the gap of Si": {"bare, it has a deep level in the gap; with the passivant, it has a deep level in the gap": ["HSE06", "HISS", "TASK", "r²SCAN"]}, "lowest_held_charges_as_the_Fermi_level_rises_through_that_gap": {"bare": {"HSE06": ["+1", "0"], "HISS": ["+1", "0"], "TASK": ["+1", "0"], "r²SCAN": ["+1", "0"]}, "passivated": {"HSE06": ["+1", "0", "−1"], "HISS": ["+1", "0", "−1"], "TASK": ["+1", "0", "−1"], "r²SCAN": ["+1", "0", "−1"]}}, "charge_transition_levels_eV": {"bare": {"+2/+1": {"HSE06": -0.19, "HISS": -0.22, "TASK": -0.5, "r²SCAN": -0.28}, "+1/0": {"HSE06": 0.4, "HISS": 0.7, "TASK": 0.18, "r²SCAN": 0.17}, "0/−1": {"HSE06": 1.36, "HISS": 1.56, "TASK": 1.15, "r²SCAN": 1.06}}, "passivated": {"+2/+1": {"HSE06": -1.51, "HISS": -1.51, "TASK": -2.16, "r²SCAN": -1.68}, "+1/0": {"HSE06": 0.76, "HISS": 0.88, "TASK": 0.53, "r²SCAN": 0.51}, "0/−1": {"HSE06": 0.99, "HISS": 1.32, "TASK": 0.82, "r²SCAN": 0.76}}}, "agreement_of_the_functionals": {"spread_of_the_binding_energy_at_mid-gap": "0.36 eV, or 11% of HSE06's binding energy", "all_give_the_reaction_with_the_elements_one_sign": true}, "bare_at_mid-gap_in_HSE06": [{"charge": "0", "net_spin_moment_mu_B": 0, "atoms": [{"atom": "O224", "bonds_angstrom": {"Si169": 1.643, "Si101": 1.722}, "bond_angles_degrees": [173.1], "iao_charge": -0.89, "iao_charge_in_the_clean_stack": -0.91}, {"atom": "Si101", "bonds_angstrom": {"O224": 1.722, "Si116": 2.364, "Si91": 2.402, "Si92": 2.513}, "bond_angles_degrees": [86.6, 97.9, 102.7, 104.5, 115.5, 141.0], "iao_charge": 0.48, "iao_charge_in_the_clean_stack": -0.12}, {"atom": "Si102", "bonds_angstrom": {"Si95": 2.353, "Si94": 2.389, "Si111": 2.407}, "bond_angles_degrees": [90.7, 100.8, 112.0], "iao_charge": -0.28, "iao_charge_in_the_clean_stack": -0.08}, {"atom": "Si109", "bonds_angstrom": {"O222": 1.618, "H119": 1.667, "Si105": 2.356, "Si100": 2.357}, "bond_angles_degrees": [96.3, 96.5, 97.5, 111.9, 118.4, 125.5], "iao_charge": 0.79, "iao_charge_in_the_clean_stack": 0.55}], "distances_across_the_defect_angstrom": {"O224–Si101": 1.72, "O224–Si102": 3.25, "Si101–Si102": 3.4, "Si102–Si109": 4.55, "Si101–Si109": 4.57, "O224–Si109": 4.84}, "new_bonds_angstrom": {"Si101–O224": 1.72, "Si109–H119": 1.67}, "largest_move_of_a_host_atom_angstrom": {"within 5 Å": 0.97, "beyond": 0.33}, "localised_orbitals": [{"eV": 0.1, "spin": "both", "filling": 1.0, "share_on_the_near_atoms": 0.59, "largest_shares": {"Si102": 0.3, "Si101": 0.05, "Si111": 0.05}}], "included_correction_for_periodic_images_eV": 0.0}], "passivated_in_HSE06": [{"charge": "+2", "net_spin_moment_mu_B": 1, "atoms": [{"atom": "H237", "bonds_angstrom": {"N131": 1.029}, "iao_charge": 0.31}, {"atom": "O224", "bonds_angstrom": {"Si169": 1.69, "Si101": 1.765}, "bond_angles_degrees": [177.0], "iao_charge": -0.88, "iao_charge_in_the_clean_stack": -0.91}, {"atom": "Si101", "bonds_angstrom": {"O224": 1.765, "Si116": 2.368, "Si91": 2.399, "Si92": 2.494}, "bond_angles_degrees": [86.5, 101.2, 103.0, 106.4, 116.6, 135.7], "iao_charge": 0.44, "iao_charge_in_the_clean_stack": -0.12}, {"atom": "Si102", "bonds_angstrom": {"Si95": 2.346, "Si94": 2.366, "Si111": 2.367}, "bond_angles_degrees": [95.8, 107.5, 124.4], "iao_charge": -0.06, "iao_charge_in_the_clean_stack": -0.08}, {"atom": "Si109", "bonds_angstrom": {"O222": 1.614, "H119": 1.654, "Si105": 2.355, "Si100": 2.357}, "bond_angles_degrees": [96.2, 96.7, 98.0, 111.3, 118.0, 126.3], "iao_charge": 0.8, "iao_charge_in_the_clean_stack": 0.55}], "distances_across_the_defect_angstrom": {"O224–Si101": 1.76, "O224–Si102": 3.54, "Si101–Si102": 3.74, "Si101–Si109": 4.62, "O224–Si109": 4.76, "Si102–Si109": 4.77}, "new_bonds_angstrom": {"Si101–O224": 1.76, "Si109–H119": 1.65, "N131–H237": 1.03}, "largest_move_of_a_host_atom_angstrom": {"within 5 Å": 0.98, "beyond": 0.33}, "hirshfeld_spins": {"Si102": 0.5}, "hyperfine_couplings_MHz": [{"atom": "Si102", "isotope": "Si-29", "isotropic": -197.5, "principal_values": [-321.9, -136.2, -134.3]}, {"atom": "Si84", "isotope": "Si-29", "isotropic": -19.3, "principal_values": [-30.7, -14.0, -13.2]}, {"atom": "O224", "isotope": "O-17", "isotropic": -22.5, "principal_values": [-26.4, -20.8, -20.2]}, {"atom": "Si111", "isotope": "Si-29", "isotropic": 15.9, "principal_values": [7.2, 19.5, 21.1]}], "localised_orbitals": [{"eV": 0.24, "spin": "down", "filling": 0.0, "share_on_the_near_atoms": 0.52, "largest_shares": {"Si102": 0.31, "Si101": 0.07}}, {"eV": 0.99, "spin": "up", "filling": 0.0, "share_on_the_near_atoms": 0.36, "largest_shares": {"Si101": 0.14, "Si92": 0.07, "Si91": 0.05, "Si89": 0.04}}, {"eV": 1.06, "spin": "down", "filling": 0.0, "share_on_the_near_atoms": 0.35, "largest_shares": {"Si101": 0.12, "Si92": 0.07, "Si102": 0.05, "Si89": 0.04}}], "included_correction_for_periodic_images_eV": 0.32}, {"charge": "+1", "net_spin_moment_mu_B": 0, "atoms": [{"atom": "H237", "bonds_angstrom": {"Si169": 1.458}, "iao_charge": -0.18}, {"atom": "O224", "bonds_angstrom": {"Si102": 1.698, "Si101": 1.699}, "bond_angles_degrees": [143.0], "iao_charge": -0.87, "iao_charge_in_the_clean_stack": -0.91}, {"atom": "Si101", "bonds_angstrom": {"O224": 1.699, "Si92": 2.339, "Si91": 2.358, "Si116": 2.443}, "bond_angles_degrees": [92.9, 103.6, 108.4, 108.6, 113.8, 128.9], "iao_charge": 0.5, "iao_charge_in_the_clean_stack": -0.12}, {"atom": "Si102", "bonds_angstrom": {"O224": 1.698, "Si95": 2.364, "Si94": 2.389, "Si111": 2.613}, "bond_angles_degrees": [91.0, 103.1, 106.6, 108.3, 111.0, 132.9], "iao_charge": 0.53, "iao_charge_in_the_clean_stack": -0.08}, {"atom": "Si109", "bonds_angstrom": {"O222": 1.618, "H119": 1.669, "Si105": 2.356, "Si100": 2.377}, "bond_angles_degrees": [94.5, 98.0, 98.2, 111.8, 116.8, 127.2], "iao_charge": 0.8, "iao_charge_in_the_clean_stack": 0.55}, {"atom": "Si169", "bonds_angstrom": {"H237": 1.458, "O223": 1.649, "O206": 1.675, "N129": 1.774}, "bond_angles_degrees": [100.6, 104.1, 107.5, 108.0, 115.2, 120.7], "iao_charge": 1.5, "iao_charge_in_the_clean_stack": 1.75}], "distances_across_the_defect_angstrom": {"O224–Si102": 1.7, "O224–Si101": 1.7, "Si101–Si102": 3.22, "O224–Si109": 4.07, "Si101–Si109": 4.5, "Si102–Si109": 4.58}, "new_bonds_angstrom": {"Si101–O224": 1.7, "Si102–O224": 1.7, "Si109–H119": 1.67, "Si169–H237": 1.46}, "broken_bonds_angstrom": {"Si169–O224": 3.6}, "largest_move_of_a_host_atom_angstrom": {"within 5 Å": 2.1, "beyond": 0.1}, "included_correction_for_periodic_images_eV": 0.07, "near_atoms_angstrom": {"O224": [0.44, 0.35, -0.47], "Si101": [-1.15, 0.37, -1.08], "H237": [-0.26, 1.11, 1.67], "Si102": [2.07, 0.42, -0.93], "Si92": [-1.47, -1.57, -2.36], "Si116": [-3.26, 0.07, 0.12], "Si169": [0.34, 1.41, 2.97], "Si91": [-1.47, 2.37, -2.29], "N131": [-3.08, 0.59, 1.77], "Si95": [2.3, -1.42, -2.39], "Si109": [0.36, -3.66, 0.27], "O231": [-1.8, -1.64, 2.78], "O223": [1.95, 1.67, 2.72], "O206": [-0.04, 0.08, 3.91], "O222": [0.61, -3.41, 1.85], "N136": [-3.55, -1.59, 0.71], "Si100": [-1.7, -3.5, -0.91], "Si94": [2.33, 2.42, -2.2], "Si83": [0.41, -1.49, -3.77], "Si105": [2.33, -3.33, -0.99], "Si111": [4.29, -0.21, 0.29], "N129": [-0.19, 3.04, 3.44], "Si112": [0.38, 4.6, 0.34], "H119": [0.37, -5.33, 0.29]}}, {"charge": "0", "net_spin_moment_mu_B": 1, "atoms": [{"atom": "H237", "bonds_angstrom": {"Si101": 1.488}, "iao_charge": -0.06}, {"atom": "O224", "bonds_angstrom": {"Si169": 1.666, "Si112": 1.725}, "bond_angles_degrees": [123.0], "iao_charge": -0.9, "iao_charge_in_the_clean_stack": -0.91}, {"atom": "Si101", "bonds_angstrom": {"H237": 1.488, "Si116": 2.308, "Si92": 2.312, "Si91": 2.342}, "bond_angles_degrees": [100.2, 105.8, 109.6, 111.2, 112.6, 116.8], "iao_charge": 0.04, "iao_charge_in_the_clean_stack": -0.12}, {"atom": "Si102", "bonds_angstrom": {"Si95": 2.356, "Si94": 2.364, "Si111": 2.368}, "bond_angles_degrees": [98.2, 108.1, 123.1], "iao_charge": -0.05, "iao_charge_in_the_clean_stack": -0.08}, {"atom": "Si109", "bonds_angstrom": {"H119": 1.509, "O222": 1.641, "Si105": 2.346, "Si100": 2.385}, "bond_angles_degrees": [99.6, 101.1, 105.5, 108.5, 114.8, 123.8], "iao_charge": 0.69, "iao_charge_in_the_clean_stack": 0.55}, {"atom": "Si112", "bonds_angstrom": {"O224": 1.725, "Si118": 2.35, "Si103": 2.352, "Si104": 2.453}, "bond_angles_degrees": [92.5, 104.5, 109.3, 110.4, 118.2, 122.6], "iao_charge": 0.45, "iao_charge_in_the_clean_stack": -0.01}, {"atom": "H119", "bonds_angstrom": {"Si109": 1.509}, "iao_charge": -0.16, "iao_charge_in_the_clean_stack": -0.1}], "distances_across_the_defect_angstrom": {"O224–Si101": 3.34, "O224–Si102": 3.54, "Si101–Si102": 3.99, "Si101–Si109": 4.73, "Si102–Si109": 4.86, "O224–Si109": 5.74}, "new_bonds_angstrom": {"Si101–H237": 1.49, "Si109–H119": 1.51, "Si112–O224": 1.73}, "broken_bonds_angstrom": {"Si112–H119": 2.56}, "largest_move_of_a_host_atom_angstrom": {"within 5 Å": 1.35, "beyond": 0.25}, "hirshfeld_spins": {"Si102": 0.54}, "hyperfine_couplings_MHz": [{"atom": "Si102", "isotope": "Si-29", "isotropic": -262.8, "principal_values": [-398.0, -196.1, -194.2]}, {"atom": "Si101", "isotope": "Si-29", "isotropic": -33.3, "principal_values": [-38.2, -32.4, -29.3]}, {"atom": "Si107", "isotope": "Si-29", "isotropic": -27.7, "principal_values": [-37.2, -23.3, -22.7]}, {"atom": "Si84", "isotope": "Si-29", "isotropic": -26.2, "principal_values": [-35.8, -21.7, -21.0]}], "localised_orbitals": [{"eV": -0.09, "spin": "up", "filling": 1.0, "share_on_the_near_atoms": 0.42, "largest_shares": {"Si102": 0.24, "Si111": 0.05, "Si107": 0.04, "Si84": 0.04}}, {"eV": 1.26, "spin": "down", "filling": 0.0, "share_on_the_near_atoms": 0.55, "largest_shares": {"Si102": 0.35, "Si111": 0.07}}], "included_correction_for_periodic_images_eV": 0.0}, {"charge": "−1", "net_spin_moment_mu_B": 0, "atoms": [{"atom": "H237", "bonds_angstrom": {"Si101": 1.486}, "iao_charge": -0.04}, {"atom": "O224", "bonds_angstrom": {"Si169": 1.655, "Si112": 1.723}, "bond_angles_degrees": [123.5], "iao_charge": -0.9, "iao_charge_in_the_clean_stack": -0.91}, {"atom": "Si101", "bonds_angstrom": {"H237": 1.486, "Si116": 2.294, "Si92": 2.313, "Si91": 2.34}, "bond_angles_degrees": [100.5, 105.5, 109.9, 112.1, 112.3, 116.0], "iao_charge": 0.03, "iao_charge_in_the_clean_stack": -0.12}, {"atom": "Si102", "bonds_angstrom": {"Si111": 2.361, "Si95": 2.365, "Si94": 2.393}, "bond_angles_degrees": [92.4, 99.1, 111.7], "iao_charge": -0.3, "iao_charge_in_the_clean_stack": -0.08}, {"atom": "Si109", "bonds_angstrom": {"H119": 1.51, "O222": 1.646, "Si105": 2.344, "Si100": 2.387}, "bond_angles_degrees": [99.5, 101.6, 104.9, 109.4, 115.0, 122.9], "iao_charge": 0.68, "iao_charge_in_the_clean_stack": 0.55}, {"atom": "Si112", "bonds_angstrom": {"O224": 1.723, "Si103": 2.349, "Si118": 2.351, "Si104": 2.46}, "bond_angles_degrees": [91.9, 104.5, 108.2, 111.1, 119.4, 122.5], "iao_charge": 0.44, "iao_charge_in_the_clean_stack": -0.01}, {"atom": "H119", "bonds_angstrom": {"Si109": 1.51}, "iao_charge": -0.17, "iao_charge_in_the_clean_stack": -0.1}], "distances_across_the_defect_angstrom": {"O224–Si101": 3.33, "O224–Si102": 3.35, "Si101–Si102": 3.8, "Si102–Si109": 4.65, "Si101–Si109": 4.72, "O224–Si109": 5.74}, "new_bonds_angstrom": {"Si101–H237": 1.49, "Si109–H119": 1.51, "Si112–O224": 1.72}, "broken_bonds_angstrom": {"Si112–H119": 2.57}, "largest_move_of_a_host_atom_angstrom": {"within 5 Å": 1.36, "beyond": 0.28}, "localised_orbitals": [{"eV": 0.74, "spin": "both", "filling": 1.0, "share_on_the_near_atoms": 0.62, "largest_shares": {"Si102": 0.37, "Si111": 0.08, "H237": 0.06}}], "included_correction_for_periodic_images_eV": 0.06}], "hydrogen's_vibrations_in_r²SCAN": {"charge": "+1", "stretches_with_only_that_bond's_atoms_moving_per_cm": [{"bond": "Si169–H237", "length_angstrom": 1.458, "with_H": {"harmonic": 2358, "anharmonic_fundamental": 2295}, "with_D": {"harmonic": 1696, "anharmonic_fundamental": 1664}}], "harmonic_modes_of_its_H_with_all_other_atoms_held_per_cm": [803, 872, 2322], "their_zero_point_energy_eV": {"H": 0.248, "D": 0.175}}, "higher_forms_with_the_passivant": {"charge +2": {"r²SCAN": [{"eV_higher": 1.03, "net_spin_moment_mu_B": 1, "new_bonds_angstrom": {"Si101–O224": 1.78, "Si109–H119": 1.66, "O206–H237": 0.97}}, {"eV_higher": 1.34, "net_spin_moment_mu_B": 1, "new_bonds_angstrom": {"Si101–Si102": 2.5, "Si101–O224": 1.73, "Si109–H119": 1.66, "O206–H237": 0.97}, "broken_bonds_angstrom": {"Si101–Si116": 3.36}}]}, "charge +1": {"r²SCAN": [{"eV_higher": 0.32, "net_spin_moment_mu_B": 0, "new_bonds_angstrom": {"Si101–O224": 1.72, "Si102–H237": 1.48, "Si109–H119": 1.66}}, {"eV_higher": 0.63, "net_spin_moment_mu_B": 0, "new_bonds_angstrom": {"Si101–H237": 1.49, "Si109–H119": 1.51, "Si112–O224": 1.73}, "broken_bonds_angstrom": {"Si112–H119": 2.57}}, {"eV_higher": 0.83, "net_spin_moment_mu_B": 0, "new_bonds_angstrom": {"Si101–O224": 1.72, "Si109–H237": 1.49}}, {"eV_higher": 1.01, "net_spin_moment_mu_B": 0, "new_bonds_angstrom": {"Si109–H119": 1.67, "O224–H237": 0.97}}, {"eV_higher": 1.43, "net_spin_moment_mu_B": 0, "new_bonds_angstrom": {"Si101–O224": 1.8, "Si109–H119": 1.67, "N131–H237": 1.04}}, {"eV_higher": 1.63, "net_spin_moment_mu_B": 0, "new_bonds_angstrom": {"Si101–Si102": 2.43, "Si101–O224": 1.73, "Si109–H119": 1.67, "N131–H237": 1.03}, "broken_bonds_angstrom": {"Si101–Si116": 3.47}}, {"eV_higher": 2.64, "net_spin_moment_mu_B": 0, "new_bonds_angstrom": {"Si101–O224": 1.8, "Si109–H119": 1.67, "O206–H237": 0.97}}]}, "charge 0": {"HSE06": [{"eV_higher": 0.11, "net_spin_moment_mu_B": 1, "new_bonds_angstrom": {"Si101–O224": 1.69, "Si102–O224": 1.69, "Si109–H119": 1.52, "Si169–H237": 1.46}, "broken_bonds_angstrom": {"Si112–H119": 2.17, "Si169–O224": 3.64}}], "r²SCAN": [{"eV_higher": 0.08, "net_spin_moment_mu_B": 1, "new_bonds_angstrom": {"Si101–O224": 1.7, "Si102–O224": 1.7, "Si109–H119": 1.52, "Si169–H237": 1.46}, "broken_bonds_angstrom": {"Si112–H119": 2.14, "Si169–O224": 3.63}}, {"eV_higher": 0.18, "net_spin_moment_mu_B": 1, "new_bonds_angstrom": {"Si101–O224": 1.72, "Si109–H237": 1.49}}, {"eV_higher": 0.52, "net_spin_moment_mu_B": 1, "new_bonds_angstrom": {"Si101–O224": 1.72, "Si102–H237": 1.48}}, {"eV_higher": 0.61, "net_spin_moment_mu_B": 1, "new_bonds_angstrom": {"Si101–O224": 1.77, "Si102–H237": 1.48, "Si109–H119": 1.68}}, {"eV_higher": 0.75, "net_spin_moment_mu_B": 1, "new_bonds_angstrom": {"Si109–H119": 1.68, "O224–H237": 0.98}}, {"eV_higher": 1.65, "net_spin_moment_mu_B": 1, "new_bonds_angstrom": {"Si101–O224": 1.81, "N131–H237": 1.04}}, {"eV_higher": 2.85, "net_spin_moment_mu_B": 1, "new_bonds_angstrom": {"Si101–O224": 1.81, "O206–H237": 0.97}}]}, "charge −1": {"HSE06": [{"eV_higher": 0.11, "net_spin_moment_mu_B": 0, "new_bonds_angstrom": {"Si101–O224": 1.72, "Si109–H237": 1.49}}], "r²SCAN": [{"eV_higher": 0.31, "net_spin_moment_mu_B": 0, "new_bonds_angstrom": {"Si92–Si116": 2.61, "Si101–Si102": 2.46, "Si101–O224": 1.68, "Si109–H237": 1.49}, "broken_bonds_angstrom": {"Si101–Si116": 3.42}}, {"eV_higher": 0.58, "net_spin_moment_mu_B": 0, "new_bonds_angstrom": {"Si101–O224": 1.75, "Si102–H237": 1.47}}, {"eV_higher": 0.88, "net_spin_moment_mu_B": 0, "new_bonds_angstrom": {"Si101–O224": 1.71, "Si102–H237": 1.48, "Si109–H119": 1.49}, "broken_bonds_angstrom": {"Si112–H119": 2.52}}, {"eV_higher": 0.92, "net_spin_moment_mu_B": 0, "new_bonds_angstrom": {"Si109–H119": 1.7, "O224–H237": 0.99}}, {"eV_higher": 1.21, "net_spin_moment_mu_B": 0, "new_bonds_angstrom": {"O224–H237": 0.98}}, {"eV_higher": 1.6, "net_spin_moment_mu_B": 0, "new_bonds_angstrom": {"Si101–O224": 1.83, "N131–H237": 1.04}}, {"eV_higher": 2.9, "net_spin_moment_mu_B": 0, "new_bonds_angstrom": {"Si101–O224": 1.91, "O206–H237": 0.96}, "broken_bonds_angstrom": {"Si169–O206": 2.92}}]}}, "charges_tried_and_not_held_with_the_passivant": {"HSE06": {"+3": "a hole lay in the stack's own filled states, wholly or in part"}, "r²SCAN": {"+3": "a hole lay in the stack's own filled states, wholly or in part", "−2": "an electron lay in the stack's own empty states, wholly or in part", "−3": "an electron lay in the stack's own empty states, wholly or in part"}}, "run_times": ["r²SCAN relaxation in our DFT code, 88 runs (235 to 237 atoms): 60 to 1,335 s each on 16 vCPUs (AMD EPYC, AMD EPYC 9755, AMD EPYC 9R45, Intel Xeon, Intel Xeon 6975P-C).", "search of the defect's forms with the learned potential PET-MAD, 6 runs (235 to 237 atoms): 206 to 384 s each on 16 vCPUs (AMD EPYC, Intel Xeon).", "r²SCAN single point with a search for lower states in our DFT code, 11 runs (235 to 237 atoms): 93 to 1,164 s each on 16 vCPUs (AMD EPYC, Intel Xeon).", "r²SCAN rough single points on the proposed forms in our DFT code, 18 runs (235 to 237 atoms): 39 to 181 s each on 16 vCPUs (AMD EPYC, AMD EPYC 9755, Intel Xeon, Intel Xeon 6975P-C).", "relaxations with a learned potential, and not DFT, 23 runs (235 to 237 atoms): 3 to 20 s each on one shared H100.", "r²SCAN relaxation in our DFT code, 57 runs (235 to 236 atoms): 9 to 30 s each on one H100.", "HSE06 relaxation in our DFT code, 4 runs (236 to 237 atoms): 244 to 1,183 s each on 16 vCPUs (AMD EPYC, Intel Xeon).", "HSE06 single point with a search for lower states in our DFT code (236 atoms): 29 s on one H200.", "HSE06 relaxation in our DFT code, 16 runs (235 to 236 atoms): 15 to 38 s each on one H100.", "HSE06 single point with a search for lower states in our DFT code, 10 runs (235 to 236 atoms): 29 to 51 s each on one H100.", "HISS single point with a search for lower states in our DFT code, 9 runs (235 to 236 atoms): 44 to 73 s each on one H100.", "HISS single point with a search for lower states in our DFT code (236 atoms): 48 s on one H200.", "TASK single point with a search for lower states in our DFT code, 9 runs (235 to 236 atoms): 11 to 20 s each on one H100.", "TASK single point with a search for lower states in our DFT code (236 atoms): 90 s on 16 vCPUs (AMD EPYC).", "r²SCAN single point with a search for lower states in our DFT code, 7 runs (236 atoms): 10 to 28 s each on one H100.", "r²SCAN displacements of hydrogen in our DFT code (236 atoms): 493 s on 16 vCPUs (AMD EPYC 9755).", "HSE06 single point with a search for lower states in our DFT code, 3 runs (237 atoms): 713 to 1,080 s each on 32 vCPUs (Intel Xeon)."]}